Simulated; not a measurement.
{"formula": "BeZnSi2As4", "space_group": "I-4", "property": "point defect", "of": {"defect": "Si vacancy", "site": ["Si", "2b", 0, 0, 0.5]}, "method": {"name": "HSE06 supercell at one k-point, with the atoms held where r²SCAN left them after a search in PBEsol, and corrected for its size", "program": "VASP 6.6.1, with our DFT code for the band gap and the permittivities, and pydefect 0.10.1 for the correction", "known_error": "This sort of defect wasn't checked systematically, but donors' levels deeper than 0.1 eV were 0.3 eV from measured ones on average, and anion vacancies' 0.5 eV."}, "notes": ["The remaining notes are on the crystal's structure and ground state.", "The gap in r²SCAN is typically 20 to 30% too narrow, by our tests."], "caution": "Some of these results are doubtful; see the notes after them.", "structure": {"cell": {"a": 5.464, "c": 10.814}, "sites": [["Be", "2a", 0, 0, 0], ["Zn", "2c", 0, 0.5, 0.25], ["Si", "2b", 0, 0, 0.5], ["Si", "2d", 0, 0.5, 0.75], ["As", "8g", 0.2374, 0.248, 0.8802]], "relaxed_in": "r²SCAN", "starting_structure": "a calculated one from the Open Quantum Materials Database"}, "values": {"host_band_gap_eV": 1.76, "stable_charges": [2, 1, 0, -3], "further_charges_may_be_stable": true, "transition_levels": [{"charges": "+2/+1", "above_valence_band_eV": 0.16, "below_conduction_band_eV": 1.6}, {"charges": "+1/0", "above_valence_band_eV": 0.3, "below_conduction_band_eV": 1.46}, {"charges": "0/-3", "above_valence_band_eV": null, "below_conduction_band_eV": null}]}, "ground_state": {"method": "r²SCAN", "program": "our DFT code", "energy_above_hull_meV_per_atom": 10, "magnetic_order": "none"}, "notes_on_the_results": {"notes": ["Charges from +2 to −4 were calculated, in a supercell of 48 atoms whose images lie 10.2 Å apart. There, at one mean-value k-point, away from Γ, VASP relaxed 40 defect structures with PBEsol, and then, with r²SCAN, the best at each charge that the defect held. A relaxation stops, often at its first step in the second functional, once it is predicted to gain under 4 meV more in the first or 8 meV in the second, and that gain is counted. One that runs out of steps may have up to 50 meV left. The size correction (after Kumagai and Oba) uses a static permittivity of 11.5 to 11.7 by axis. Of two sites it is on the one that is lowest at a charge of −4, by 0.28 eV in PBEsol. Its other charges were started only there, and on another site its levels may differ.", "VASP then ran HSE06 on seven of the defect's structures and on the perfect cell, with the atoms held. Those are the states that were stable in r²SCAN or might become so, and the hybrid hasn't tested any other charge. The valence-band top is the perfect cell's highest level, moved by r²SCAN's step from its k-point to the true top, and the gap of 1.8 eV is HSE06's by our DFT code.", "A hybrid can put a charge's structures and spins in another order than r²SCAN does, and tends to favour bonds between anions. So any other one that r²SCAN had relaxed was to be repeated too, if by r²SCAN's differences of energy it would come within 0.2 eV of being stable in HSE06, or within 0.8 eV where it has more such bonds than r²SCAN's choice. That added three runs, at a charge of −1 and −2. For the charge of −1, a state with three more such bonds and one unpaired electron lies 0.21 eV below the first one that HSE06 ran, and takes its place. r²SCAN had put it about as low as its own choice.", "As the Fermi level rises through the gap, the defect's charge goes from +2 to +1, then 0, then −3. (+2/+1) lies 0.16 eV above the valence-band top and 1.60 eV below the conduction-band bottom. (+1/0) lies 0.30 eV above the valence-band top and 1.46 eV below the conduction-band bottom.", "At a charge of −3, with one unpaired electron and 51% of the atoms' spin on two As, its 4 nearest As (at first 2.37 Å away) move about 0.15 Å inwards. At a charge of 0, one As atom nearby moves 2.2 Å, into the empty site, and then has 3 As at 2.48 Å. At a charge of +1, with one unpaired electron and 43% of the atoms' spin on one Si, one As atom nearby moves 2.1 Å, into the empty site, and then has 3 As at 2.47 to 2.50 Å. At a charge of +2, one As atom nearby moves 2.1 Å, into the empty site, and then has 3 As at 2.46 to 2.49 Å.", "At a charge of −2 or above, the vacancy's holes can bond the anions around it in many ways. So further starting structures brought those anions together, or moved one towards the empty site. The most promising new structures, if any, were also relaxed in r²SCAN, and count where it finds them clearly lower. A still lower one isn't ruled out. That near the valence-band top, and at so high a charge, (+2/+1) may not lie in the gap at all, given the error of the correction for the cell's size.", "At a charge of 0, +1 and +2 it has in effect become As on Si's site beside a vacancy of As. No barrier to that change was calculated, so a plain vacancy may persist, with other levels. Only the nearest neighbours are listed, so longer bonds may be left out.", "The closed shell at a charge of −4 didn't come out stable, but may be, since in r²SCAN the size correction and the valence-band top's move to HSE06's come to over two thirds of its level's height.", "The charge +1 is stable by only 0.07 eV, which is within this method's error, so it may not be stable at all.", "Separate calculations, on this crystal or similar ones, suggest that, at a charge of −3 or −4, the vacancy may have a lower structure than this search found, in which an atom of another element has left its own site for the empty one. So the values that this is estimated to change most aren't given, and others may be off by some tenths of an eV. The other values and notes are for the structures that were found, which may persist behind a barrier that wasn't calculated."]}, "run_times": {"this_property": ["Our DFT code, r²SCAN single point (8 atoms, 75 k-points): 8 s on 4 vCPUs (AMD EPYC).", "Our DFT code, HSE06 single point with band energies (8 atoms, 5×5×5 k-mesh, bands at 4 k-points): 80 s on 16 vCPUs (AMD EPYC).", "Our DFT code, r²SCAN single point with band energies (8 atoms, 128 k-points, bands at 4 k-points): 11 s on 4 vCPUs (AMD EPYC).", "Our DFT code, r²SCAN DFPT Γ-point phonons, permittivity and Born charges with their ground state (8 atoms, 128 k-points, 432-point k-mesh for the density and further k-points of its own for the field's response): 55 s on 16 vCPUs (AMD EPYC).", "pydefect, finite-size charge corrections, 50 runs: 2 to 3 s each on 4 vCPUs (AMD EPYC), summing to 2.1 min.", "Its runs, timed or not, include those on the perfect crystal, and the semilocal search for the defect's structures."]}}